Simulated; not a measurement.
{"formula": "CaCrF5", "space_group": "C2/c", "property": "magnetic ground state among collinear orders", "method": {"name": "r²SCAN+U (U = 1 eV on Cr)", "program": "dft", "known_error": "On oxides and halides with a U in our tests, it told rightly whether a magnet has a net moment or is an antiferromagnet in 158 of 184, missed measured ordered moments by 0.3 μB on average, and gave an order to 10 of 11 that really have none."}, "notes": ["The moments are spins alone, and a site's is that within a sphere whose radius is about 0.4 of its atom's shortest bond.", "In our tests on five chlorides and bromides, the gap in r²SCAN with a U was up to 1.5 eV too narrow. We have tested no fluoride, whose gap may be several eV too narrow."], "caution": "Some of these results are doubtful; see the notes after them.", "values": {"magnetic_order": "antiferromagnetic", "kind_of_order_is_decided_in_this_method": true, "net_moment_μB_per_formula_unit": 0.0, "site_moments_μB": {"Cr": [2.37, -2.37]}, "list_of_orders": [{"order": "spins opposed in all of the Cr–Cr pairs at 3.77 Å, half at 5.52 Å and all at 6.46 Å", "energy_meV_per_magnetic_atom": -1.8}, {"order": "the ground state's order (spins opposed in all of the Cr–Cr pairs at 3.77 Å, half at 5.52 Å and none at 6.46 Å)", "energy_meV_per_magnetic_atom": -1.8}, {"order": "spins opposed in half of the Cr–Cr pairs at 3.77 Å, 3/4 at 5.52 Å and none at 6.46 Å", "energy_meV_per_magnetic_atom": -0.8}, {"order": "spins opposed in half of the Cr–Cr pairs at 3.77 Å, 1/4 at 5.52 Å and none at 6.46 Å", "energy_meV_per_magnetic_atom": -0.8}, {"order": "parallel spins", "energy_meV_per_magnetic_atom": 0}]}, "structure": {"cell": {"a": 8.965, "b": 6.459, "c": 7.532, "beta": 114.9}, "sites": [["Ca", "4e", 0, 0.4554, 0.25], ["Cr", "4a", 0, 0, 0], ["F", "4e", 0, 0.0758, 0.25], ["F", "8f", 0.0119, 0.2933, 0.9708], ["F", "8f", 0.23, 0.0213, 0.6185]], "relaxed_in": "r²SCAN+U (U = 1 eV on Cr)", "starting_structure": "a measured one from the Crystallography Open Database"}, "ground_state": {"method": "r²SCAN+U", "program": "dft", "energy_above_hull_meV_per_atom": 7}, "notes_on_the_results": {"notes": ["By their coarse meshes of k-points, the list's energies can be several meV off.", "Spins are opposed in all of the Cr–Cr pairs at 3.77 Å. The spins form alternating (001) layers, 3.4 Å apart. The pairs that F bridges at over 140° are Cr–F–Cr at 3.77 Å (151°), all opposed.", "This is the lowest state found from nine collinear starts. The list's distances and energies, per Cr, are from rougher runs with fewer k-points, on the structure relaxed from parallel spins. With the full k-points, and relaxed only where that promised a gain, this state lies 1.8 meV per Cr below parallel spins. The list leaves out further states, from −0.1 up."]}}